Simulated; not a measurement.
{"formula": "Al4C2SeS", "space_group": "I-4", "property": "orbital make-up of the electronic states", "method": {"name": "r²SCAN, with Löwdin's projections of the states", "program": "our DFT code", "known_error": "In our tests on 61 crystals, our DFT code and VASP agreed within 0.05 eV on a centre and 1 point on a share nine times in ten, but another choice of orbitals often changes a share by 10 to 60% of itself, and typically moves a centre by 0.1 eV, or by 0.3 for an early metal's d and 0.7 for a metal's p."}, "notes": ["Our DFT code projects the states on free atoms' orbitals, made orthogonal by Löwdin's method, and our own script averages over energy, so counts and shares are approximate.", "A shell's centre is the mean energy of the middle 80% of its filled states, over all its element's atoms, and its marks are the means around their 10% and 90% points. Its count includes its share of the bonds, so a formally empty shell has one too.", "Energies are from the valence-band top, and states are counted down to −17 eV. A shell may have gaps between its marks, so its centre is a mean and needn't be a level. Weight in a distant band can pull a mark far out, and the centre too.", "The shares of the highest filled and the lowest empty state are means over any states that are degenerate with them. Those within 0.3 eV can differ, since a flatter band nearby can outweigh that state.", "The rest of the states lies in shells that aren't named, such as most elements' outer s, or in no orbital, as between the atoms.", "These states are calculated without spin–orbit coupling, which would split Se 4p.", "The remaining notes are on the crystal's structure and ground state.", "The gap in r²SCAN is typically 20 to 30% too narrow, by our tests."], "structure": {"cell": {"a": 5.099, "c": 9.741}, "sites": [["Al", "8g", 0.1685, 0.2448, 0.1273], ["C", "2a", 0, 0, 0], ["C", "2c", 0, 0.5, 0.25], ["Se", "2b", 0, 0, 0.5], ["S", "2d", 0, 0.5, 0.75]], "relaxed_in": "r²SCAN", "starting_structure": "a calculated one from the Open Quantum Materials Database"}, "values": {"filled_shells": {"Al 3p": {"electrons_per_atom": 1.5, "centre_eV": null, "lower_mark_eV": null, "upper_mark_eV": -1.0}, "C 2p": {"electrons_per_atom": 3.9, "centre_eV": -1.84, "lower_mark_eV": -4.8, "upper_mark_eV": -0.5}, "Se 4p": {"electrons_per_atom": 4.6, "centre_eV": -3.06, "lower_mark_eV": -5.4, "upper_mark_eV": -0.7}, "S 3p": {"electrons_per_atom": 4.7, "centre_eV": -3.42, "lower_mark_eV": -5.4, "upper_mark_eV": -1.1}}, "shares_within_0.3_eV_of_the_valence_band_top_percent": {"C 2p": 57, "Se 4p": 18, "S 3p": 13, "Al 3p": 8, "the rest": 3}, "shares_within_0.3_eV_of_the_conduction_band_bottom_percent": {"Al 3p": 71, "C 2p": 1, "S 3p": 1, "the rest": 27}, "shares_of_the_highest_filled_state_percent": {"C 2p": 59, "Se 4p": 19, "S 3p": 14, "Al 3p": 5, "the rest": 3}, "shares_of_the_lowest_empty_state_percent": {"Al 3p": 74, "the rest": 26}}, "ground_state": {"method": "r²SCAN", "program": "our DFT code", "energy_above_hull_meV_per_atom": 7, "magnetic_order": "none"}, "notes_on_the_results": {"notes": ["Part of Al 3p lies far down, among the s bands, which pull its lower mark down to −12.6 eV, and can pull its centre too, which comes out at −5.39 eV, so neither is given as a value."]}, "run_times": {"this_property": ["Our DFT code, r²SCAN single point with density of states (8 atoms, 6×6×6 k-mesh, 12×12×12 k-mesh for the density of states): 11 s on 16 vCPUs (Intel Xeon)."]}}